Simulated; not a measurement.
{"formula": "C10H14N2O6", "space_group": "C2", "property": "refractive index and optical absorption", "method": {"name": "r²SCAN+rVV10 by independent particles, moved to HSE06's gap, without excitons, local fields, phonons or spin–orbit coupling", "program": "dft", "known_error": "In our tests on three crystals of molecules or rare-gas atoms the refractive index was 6 to 9% too high, partly because their relaxed cells are denser than the measured ones."}, "notes": ["Local fields, which are strong in a molecule or a molecular ion, would lower the index most along its bonds, and can halve the birefringence, though they hardly changed a carbonate's.", "The onsets rest on HSE06's gap, which is too narrow in such crystals, and leave out excitons, which lower a real edge and so take back much of that error, or reverse it. In our two tests, that gap lay 0.3 and 0.4 eV above the measured edge of absorption.", "Coordinates of k are in the reciprocal axes of the conventional cell.", "The remaining notes are on the crystal's structure and ground state.", "In a crystal of molecules, the gap in r²SCAN+rVV10 was typically 35 to 45% narrower than by G₀W₀ in our tests."], "structure": {"cell": {"a": 19.642, "b": 6.779, "c": 8.702, "beta": 113.65}, "sites": [["C", "4c", 0.0051, 0, 0.2461], ["C", "4c", 0.0297, 0.6013, 0.1992], ["C", "4c", 0.0278, 0.6582, 0.7637], ["C", "4c", 0.0794, 0.7439, 0.1817], ["C", "4c", 0.1001, 0.9057, 0.6876], ["C", "4c", 0.109, 0.097, 0.1838], ["C", "4c", 0.1765, 0.7095, 0.5983], ["C", "4c", 0.1775, 0.899, 0.829], ["C", "4c", 0.1878, 0.4918, 0.6376], ["C", "4c", 0.226, 0.8515, 0.7327], ["H", "4c", 0.0389, 0.4469, 0.1856], ["H", "4c", 0.0664, 0.5538, 0.7489], ["H", "4c", 0.076, 0.2001, 0.086], ["H", "4c", 0.0868, 0.0542, 0.6347], ["H", "4c", 0.15, 0.0278, 0.1472], ["H", "4c", 0.1411, 0.4111, 0.5445], ["H", "4c", 0.1357, 0.1758, 0.3024], ["H", "4c", 0.1791, 0.7773, 0.9132], ["H", "4c", 0.1915, 0.3113, 0.8218], ["H", "4c", 0.1844, 0.7355, 0.4827], ["H", "4c", 0.2176, 0.5876, 0.2699], ["H", "4c", 0.2389, 0.4447, 0.6261], ["H", "4c", 0.2376, 0.0471, 0.0257], ["H", "4c", 0.2211, 0.2858, 0.1853], ["O", "4c", 0.0043, 0.1738, 0.7307], ["O", "4c", 0.1009, 0.767, 0.5681], ["O", "4c", 0.1343, 0.7068, 0.1501], ["O", "4c", 0.1914, 0.4542, 0.8023], ["O", "4c", 0.1954, 0.0778, 0.9187], ["O", "4c", 0.2375, 0.0218, 0.6523], ["N", "4c", 0.0403, 0.8511, 0.7402], ["N", "4c", 0.0621, 0.9401, 0.2013]], "relaxed_in": "r²SCAN+rVV10", "starting_structure": "a measured one from the Crystallography Open Database"}, "values": {"refractive_index_at_long_wavelengths": 1.67, "electronic_permittivity": 2.78, "refractive_index_at_589_nm": 1.7, "refractive_index_at_589_nm_by_polarisation": {"at 37° from c": 1.55, "along b": 1.72, "at 14° from a": 1.81}, "birefringence_at_long_wavelengths": 0.223, "birefringence_at_589_nm": 0.257, "abbe_number": 32, "onset_of_direct_absorption_at_1_per_μm_eV": 4.46, "onset_above_band_gap_eV": 0.02, "onset_of_direct_absorption_at_10_per_μm_eV": 4.46, "direct_absorption_at_589_nm_per_μm": 0, "efficiency_of_an_ideal_solar_cell_0.5_μm_thick_by_direct_absorption_percent": 0.0}, "ground_state": {"method": "r²SCAN+rVV10", "program": "dft", "energy_above_hull_meV_per_atom": 217, "magnetic_order": "none"}, "notes_on_the_results": {"notes": ["Every transition is moved up by 0.87 eV, which makes the least direct gap 4.46 eV, as in HSE06. The band gap in HSE06 is 4.44 eV, and without phonons nothing is absorbed between the two.", "The transition across r²SCAN+rVV10's least direct gap, at the zone-boundary point k = (0.5, 0.5, 0), is weak: its Kane energy 2|p|²/m is 0.96 eV, as a mean over polarisations. The first transition at that point whose mean Kane energy is 1 eV or more lies 1.40 eV higher. But absorption is strong just above that gap, so the transition across the least direct gap doesn't describe the edge.", "Some polarisation reaches 1 per μm at 4.46 eV, and each has done so by 5.11 eV. But they don't all reach it at once until 5.51 eV.", "Up to 11 eV, the mean ε₂, smoothed by 0.1 eV, has peaks of 2.0 at 4.6 eV, 1.4 at 5.2 eV, 1.7 at 5.9 eV and 1.7 at 7.4 eV.", "The remaining notes are on the crystal's structure and ground state.", "Its volume ends 6% smaller than in the measured structure from which it began. The calculation leaves out thermal and zero-point expansion."]}, "run_times": {"this_property": ["HSE06 single point with band energies (64 atoms, 9 k-points, bands at 7 k-points): 73 s on 16 vCPUs (Intel Xeon).", "r²SCAN+rVV10 single point with independent-particle optics (64 atoms, 32 k-points, 240 bands, k·p interpolation between the k-points): 31 s on 16 vCPUs (AMD EPYC).", "r²SCAN+rVV10 single point with independent-particle optics (64 atoms, 32 k-points, 1 k-point for the optics, 92 empty bands): 27 s on 16 vCPUs (AMD EPYC).", "Together these used 35 vCPU-minutes."]}}